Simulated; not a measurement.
{"formula": "Na6OCl4", "space_group": "R-3c", "property": "relaxed structure and formation energy", "method": {"name": "r²SCAN", "program": "dft", "known_error": "On oxides and halides in our tests, it missed measured formation enthalpies by 0.07 eV per atom and volumes by 1% on average. Its competing phases and elements may have used any of our builds. Put on one zero, their energies agreed within 0.13 meV per atom in nine of ten, but about one magnetic run in fifty ended in another state."}, "notes": ["A learned potential took the relaxation's first steps, and DFT finished it. No distortion of lower symmetry was looked for, except any that an order of spins or orbitals brings, so the crystal may be unstable against one.", "The hull is built from a list of measured and predicted phases of these elements, in the same method. Most of those were relaxed by a learned potential and then loosely by DFT, which in a few left the potential's cell as it was.", "A label such as Cl1 counts that element's sites, in the structure's order.", "The formation energy is relative to bcc Na, O₂ molecules and Cl₂ molecules.", "Our list of phases has no other structure of this formula, so none was compared.", "The gap in r²SCAN is typically 20 to 30% too narrow, by our tests."], "structure": {"cell": {"a": 10.851, "c": 13.409}, "sites": [["Na", "36f", 0.0262, 0.1776, 0.4021], ["O", "6b", 0, 0, 0], ["Cl", "6a", 0, 0, 0.25], ["Cl", "18e", 0.3544, 0, 0.25]], "relaxed_in": "r²SCAN", "before_relaxation": {"source": "a calculated one from the Alexandria database", "space_group": "R-3c", "cell": {"a": 11.094, "c": 13.559}, "sites": [["Na", "36f", 0.0301, 0.1783, 0.402], ["O", "6b", 0, 0, 0], ["Cl", "6a", 0, 0, 0.25], ["Cl", "18e", 0.3499, 0, 0.25]]}}, "values": {"formation_energy_eV_per_atom": -1.852, "energy_above_hull_meV_per_atom": 44, "cohesive_energy_eV_per_atom": 3.17, "band_gap_eV": 2.51, "gap_is_direct": true, "least_direct_gap_eV": 2.51, "density_g_per_cm3": 2.15, "volume_Å3_per_atom": 20.72, "magnetic_order": "none", "dimensions_of_bonding": 3, "is_polar": false, "nearest_neighbours_Å": {"Na–O": 2.23, "Na–Cl": 2.72}, "neighbours": {"Na": "1 O at 2.23 Å, 5 Cl at 2.72 to 3.19 Å and 4 Na (2 at 3.12 and 2 at 3.18 Å) [NaOCl₅ octahedron, uneven bonds, angles 84 to 100°]", "O": "6 Na at 2.23 Å", "Cl1": "6 Na at 2.72 Å", "Cl2": "8 Na at 2.90 to 3.19 Å"}, "lowest_mixture_of_other_formulas": [{"formula": "NaCl", "space_group": "Fm-3m", "share_of_atoms": 0.727, "formation_energy_eV_per_atom": -2.098, "structure_is_from": "the Materials Project"}, {"formula": "Na2O", "space_group": "Fm-3m", "share_of_atoms": 0.273, "formation_energy_eV_per_atom": -1.356, "structure_is_from": "the Materials Project"}], "energy_above_that_mixture_meV_per_atom": 44}, "notes_on_the_results": {"notes": ["Through its 1 O and 5 Cl, Na shares faces with 5 Na, edges with 4 Na, and corners with 15 Na (Na–O/Cl–Na 117 to 180°).", "The relaxed crystal is itself among the listed phases, one built by analogy with a form of Rb₆OCl₄.", "No moments survive from a start with parallel spins.", "The band gap is direct, at Γ."]}, "run_times": {"relaxation_and_ground_state": ["The learned potential PET-MAD, first guess at the structure, which DFT may not use (22 atoms): 14 s on 4 vCPUs (AMD EPYC).", "r²SCAN single point, 2 runs (22 atoms): 23 s (3×3×3 k-mesh, spin-polarised) and 33 s (108 k-points) on 4 vCPUs (Intel Xeon).", "r²SCAN relaxation (22 atoms, 3×3×3 k-mesh, 5 steps): 10 s on 16 vCPUs (Intel Xeon).", "r²SCAN single point with band energies, 2 runs (22 atoms, 3×3×3 k-mesh): 5 s (bands at 29 k-points) and 9 s (bands at 27 k-points) on 16 vCPUs.", "Together these used 11 vCPU-minutes."]}}